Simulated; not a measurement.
{"formula": "Sc5Pd4Ag", "space_group": "P4/mmm", "property": "optical response and colour of a metal", "method": {"name": "r²SCAN", "program": "dft", "known_error": "In our tests on 21 metals, its reflectance near 633 nm missed the measured one by 4 percentage points in the median, but by 19 to 28 in copper, TiN and AuAl₂, and in an earlier test by 38 in VN."}, "notes": ["The spectrum is that of independent particles, without local fields or spin–orbit coupling. The free electrons' damping isn't calculated, but taken as 0.1 eV. The transitions between bands are smeared by 0.1 eV, and their lifetimes, which would smooth peaks and dips, are left out.", "A reflectance is a flat surface's at normal incidence, and the colour is that of its mirror reflection in daylight. They and ε are means over polarisations. The film is free-standing and has that mean ε, and the sunlight is AM1.5G. The sphere is far smaller than the wavelength, and a value for a range is a mean over photon energy. The dip is the lowest clear local minimum from 390 to 750 nm, and its place is only rough.", "The lowest plasmon is taken as the first energy at which ε₁ rises through zero with an ε₂ under 2, or under 5 if that zero is sharp. The strongest peak of energy loss can lie far higher. Over 8 eV ε₁ often grazes zero, so the plasmon can be many eV wide, and another zero could have counted. Its energy hasn't been tested against measurement."], "structure": {"cell": {"a": 3.32, "c": 16.569}, "sites": [["Sc", "1a", 0, 0, 0], ["Sc", "2g", 0, 0, 0.1962], ["Sc", "2g", 0, 0, 0.392], ["Pd", "2h", 0.5, 0.5, 0.0979], ["Pd", "2h", 0.5, 0.5, 0.2949], ["Ag", "1d", 0.5, 0.5, 0.5]], "relaxed_in": "r²SCAN", "starting_structure": "a calculated one from the Alexandria database"}, "values": {"unscreened_plasma_energy_of_free_electrons_eV": 5.84, "least_unscreened_plasma_energy_over_polarisations_eV": 5.15, "polarisation_of_plasmon_and_onset": "across c", "lowest_plasmon_eV": 10.86, "interband_onset_eV": null, "reflectance_percent": {"450 nm": 23, "550 nm": 38, "633 nm": 57, "650 nm": 60}, "permittivity_at_633_nm": {"ε1": -4.6, "ε2": 5.4}, "dip_in_reflectance": {"wavelength_nm": 440, "reflectance_percent": 22}, "interband_ε2": {"0.5 eV": 20, "0.75 eV": 11, "1 eV": 17, "1.25 eV": 9.7, "1.5 eV": 6.6, "2 eV": 4.9, "3 eV": 5.1, "5 eV": 12}, "plasmonic_quality_−ε1/ε2_at_633_nm": 0.84, "colour_CIELAB": {"L*": 70, "a*": 9, "b*": 23, "C*": 25}, "sunlight_absorbed_by_an_opaque_piece_percent": 38, "daylight_through_a_10_nm_film_percent": 59, "width_of_hyperbolic_range_eV": 0.0, "absorption_of_a_small_sphere_in_water_um2_per_um3": {"400 to 700 nm": 31, "700 to 1350 nm": 6.7}, "mean_interband_ε2_from_800_to_2500_nm": 12}, "ground_state": {"method": "r²SCAN", "program": "dft", "energy_above_hull_meV_per_atom": 1, "magnetic_order": "none"}, "notes_on_the_results": {"notes": ["The free electrons' plasma energy is 5.84 eV (6.2 across c and 5.1 along c). The plasmon is given for light polarised across c, where the crystal conducts best. That polarisation's ε₁ first rises through zero at 2.35 eV, but with an ε₂ of 4.9 that is too damped to count as a plasmon. With such a loss a zero counts only if its width is under a fifth of its energy, and this one's width is 1.42 eV. The lowest zero that is sharp, or has little loss, is the plasmon at 10.86 eV.", "Up to 8 eV, the mean ε₂ of the transitions between bands has local peaks of 17 at 1.0 eV and 16 at 4.7 eV. For light polarised across c, the ε₂ of the transitions between bands is already over 1 at 0.3 eV, the lowest energy that is looked at, so no onset is given. A clear window, in which it stays under 1 just above the plasmon, is looked for only where the plasmon lies under 5 eV.", "At 633 nm, depending on the polarisation, it reflects 58% across c and 55% along c, a contrast of 3 points.", "Between 0.5 and 5 eV, a small sphere of it in water absorbs with its most prominent peak at 2.09 eV, where its cross-section for each volume is 43 μm² per μm³ and ε is −2.8 + 4.6i for the polarisation that absorbs most. The sphere's plasmon needs ε₁ near −3.5 and a small ε₂.", "From 2.36 eV to 2.51 eV, ε₁ is negative for one polarisation and positive for another, and that is the widest of several such stretches. But to count as hyperbolic it has to be larger in size than ε₂ in both, and no such range is 0.05 eV wide. Within that stretch it comes nearest at 2.46 eV, where ε is 0.56 + 5.0i across c and −0.55 + 4.7i along c."]}, "run_times": {"this_property": ["r²SCAN single point with independent-particle optics (10 atoms, 324 k-points, 162-point k-mesh for the optics, 177 bands, k·p interpolation between the k-points): 1.7 min on 4 vCPUs (AMD EPYC)."]}}